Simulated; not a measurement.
{"film": "amorphous In–Ga–Zn oxide (In:Ga:Zn = 5:1:6)", "defect": "an oxygen vacancy", "method": "Plane-wave PAW DFT in VASP 6.6.1, with the potentials In_d, Ga_d_GW, Zn, O and H, at 450 eV, in a periodic amorphous cell of about 72 metal atoms, made self-consistent at the one k-point (¼, ¼, ¼). Each run begins with a rough one in PBEsol, which in a charged cell gives a BRMIX warning, as it starts from neutral atoms. Every run is a single point at a structure that r²SCAN relaxed in our DFT code, in a cell that a learned potential had quenched. A defect's structure is a minimum from a search about one site. It needn't be the lowest there, nor its charge the stable one. The cell has one defect for about 100 O, and a uniform background cancels any charge. Its O are matched to the perfect film's by the least movement, which also names any vacant site, and a distance from the defect is from the nearest of that site and its H. r²SCAN and LAK are meta-GGAs, and HSE06 is a screened hybrid. A hyperfine coupling, as ESR or ENDOR sees it, is between the cell's one unpaired electron and a nucleus, with the atoms at rest, scalar relativity and no spin–orbit coupling. It has an isotropic (Fermi contact) part and a dipolar one, and its principal values include both. The core's polarisation is included for O, and left out for the metals. The nuclear g-factors are 5.586 for ¹H, −0.758 for ¹⁷O, 1.231 for ¹¹⁵In, 1.344 for ⁶⁹Ga and 0.350 for ⁶⁷Zn, from PySCF's table. An atom's spin is that within its own sphere, so the atoms' spins add up to less than one, and H's small sphere holds only about 37% of a neutral H atom's. The spread is the share of the atoms over which the spin lies, by the participation ratio of their spins' sizes. The pattern's standard deviation is that in field of all the ESR lines together, resolved splittings included, from the couplings of all the cell's In, Ga and H, taken as those isotopes, over all directions, at a g of 2 and in a much greater field. It isn't one line's width, and where one nucleus gives most of it, ESR may see separate lines. In, Ga and Zn count as bonded to O within 2.65, 2.35 and 2.5 Å, and to H within 2.45, 2.2 and 2.25, and H to O within 1.3.", "film's_making": "The film is modelled by 7 cubic, periodic and stoichiometric cells of 162 atoms, with no surface and no hydrogen of their own. A learned potential cooled each from a melt, at 10 K/ps from 1,900 to 700 K, at no pressure. 1 more of this film's cells was dropped for beginning to crystallise. r²SCAN relaxed the cells to zero pressure, though a cube keeps a shear stress of about 1 GPa, and aged them: it put a vacancy (neutral, and +2) or a proton at each O, or a hydride beside each metal atom, relaxed, undid that and relaxed again, and kept any form that was over 0.04 eV lower with no O–O or metal–metal bond. A wider search can still find lower ones. A sputtered or ALD film isn't made so, and its structure may differ.", "known_errors": "Such a form is almost never the stable one, and many sites have none. Of about 2,100, 99% lay over the mean of the two neighbouring charges in HSE06, and a neutral H atom by 1.7 to 3.2 eV. In eight small radicals in r²SCAN, each element's largest principal values were on average within 3% of those of PySCF with all electrons. In another, whose spin lies in a p orbital of O, r²SCAN's isotropic part there was 50% too large, and HSE06's 4%. At a Zn with spin in its d shell, the core's term that is left out can exceed the isotropic coupling. In six defects' cells in r²SCAN, four k-points moved the largest isotropic coupling by at most 3%, though in three the gap closed, so a larger cell, which wasn't tried, might not hold the electron so. LAK's and HSE06's values are at r²SCAN's structure, and would differ at their own. No second code has repeated a film.", "lab_check": "Against the largest principal values at ten nuclei, of interstitial Zn in ZnSe, H in CaF₂, muonium in MgO and the radicals ZnH, GaO and InO, HSE06's median miss was 5%, with eight within 30%, which passes our bars of 15% and three quarters. r²SCAN's was 5%, and LAK's 6%. But the only Ga and In among them, in GaO and InO, were 46 and 68% too small in HSE06, 30 and 44% in r²SCAN, and 10 and 12% in LAK. We found no measured coupling of a vacancy, or in a film.", "series": "Hyperfine couplings: oxygen vacancies in amorphous In–Ga–Zn oxide (In:Ga:Zn = 5:1:6)", "cell": {"name": "cell 2, site 133", "atoms_with_no_defect": "In30 Ga6 Zn36 O90", "side_Å": 12.76, "film's_density_g/cm³": 6.14}, "charge": "+1", "metals_about_the_vacant_site_in_the_perfect_film": "In2Zn2", "atoms_within_4_Å_of_the_defect_or_described_below,_by_their_numbers_in_this_cell,_xyz_in_Å": "the vacant site: 0.00 0.00 0.00; Zn 40: 1.32 -1.45 0.15; In 5: -1.97 -0.26 -0.37; In 11: -0.03 -0.03 2.05; O 97: -1.35 1.28 1.00; Zn 51: 0.37 2.19 0.15; O 125: 1.39 1.51 1.82; O 114: 1.65 -1.36 -1.74; O 96: 1.87 1.84 -1.11; O 100: -1.57 -2.17 -1.10; O 106: -1.09 -1.95 2.11; Zn 53: -0.12 -1.91 -2.44; In 7: 1.65 0.57 -2.72; O 157: 2.78 -1.06 1.33; O 91: -2.51 0.97 -1.95; O 142: 1.20 -3.21 0.86; O 77: -0.21 3.34 -1.39; O 94: -0.14 -0.30 -3.62; O 108: -3.58 -0.65 0.87; Zn 37: 3.14 0.64 2.09; In 26: 2.39 -4.99 0.39", "about_this_form": ["In r²SCAN this form's highest filled level lies over the conduction edge or within 0.6 eV of it, so in a larger cell the band may take its electrons."], "electrons": "one more than O²⁻, OH⁻, H⁻ and H₂ need", "spin's_spread": {"r²SCAN": 0.085, "LAK": 0.074, "HSE06": 0.067}, "atom_with_the_most_spin_in_its_sphere": {"r²SCAN": "Zn 40", "LAK": "Zn 40", "HSE06": "In 11"}, "nuclei,_which_are_any_H_and_the_atoms_with_the_most_spin_or_contact_density": [{"nucleus": "¹¹⁵In of atom 11", "neighbours": "O at 2.05, 2.11, 2.13 and 2.19 Å; nearest metal Zn at 2.73 Å", "from_the_defect_Å": 2.05, "in_the_perfect_film": "O at 2.06, 2.07, 2.15, 2.16 and 2.24 Å; nearest metal Zn at 2.92 Å", "moved_from_there_Å": 0.42, "spin_in_s,_p_and_d": {"r²SCAN": "0.042 0.036 0.012", "LAK": "0.044 0.044 0.010", "HSE06": "0.054 0.040 0.013"}, "isotropic_coupling_MHz": {"r²SCAN": 1313, "LAK": 1300, "HSE06": 1511}, "principal_values_MHz": {"r²SCAN": [1262, 1270, 1406], "LAK": [1242, 1249, 1409], "HSE06": [1454, 1461, 1618]}}, {"nucleus": "⁶⁷Zn of atom 40", "neighbours": "O at 1.90, 1.92 and 1.92 Å; nearest metal In at 2.73 Å", "from_the_defect_Å": 1.96, "in_the_perfect_film": "O at 1.91, 1.92, 1.94 and 1.97 Å; nearest metal Zn at 2.93 Å", "moved_from_there_Å": 0.05, "spin_in_s,_p_and_d": {"r²SCAN": "0.035 0.047 0.010", "LAK": "0.038 0.053 0.008", "HSE06": "0.038 0.049 0.009"}, "isotropic_coupling_MHz": {"r²SCAN": 157, "LAK": 163, "HSE06": 162}, "principal_values_MHz": {"r²SCAN": [147, 148, 175], "LAK": [152, 153, 184], "HSE06": [152, 153, 181]}}, {"nucleus": "¹⁷O of atom 97", "neighbours_(and_how_many_O_each_metal_has)": "Zn at 2.12 Å (5 O), In at 2.13 Å (4 O), In at 2.15 Å (4 O)", "from_the_defect_Å": 2.11, "in_the_perfect_film": "In at 2.07 Å (5 O), In at 2.16 Å (6 O), In at 2.20 Å (6 O)", "moved_from_there_Å": 0.74, "spin_in_s,_p_and_d": {"r²SCAN": "0.006 0.066 0.000", "LAK": "0.006 0.070 0.000", "HSE06": "0.007 0.071 0.000"}, "isotropic_coupling_MHz": {"r²SCAN": -52.5, "LAK": -54.4, "HSE06": -57.5}, "principal_values_MHz": {"r²SCAN": [-39.1, -39.8, -78.5], "LAK": [-41.8, -42.1, -79.3], "HSE06": [-42.3, -43.0, -87.0]}}, {"nucleus": "¹⁷O of atom 106", "neighbours_(and_how_many_O_each_metal_has)": "Zn at 1.98 Å (5 O), In at 2.19 Å (4 O), In at 2.23 Å (6 O), In at 2.29 Å (5 O)", "from_the_defect_Å": 3.08, "in_the_perfect_film": "Zn at 1.98 Å (5 O), In at 2.21 Å (6 O), In at 2.24 Å (5 O), In at 2.38 Å (5 O)", "moved_from_there_Å": 0.11, "spin_in_s,_p_and_d": {"r²SCAN": "0.007 0.065 0.000", "LAK": "0.007 0.067 0.000", "HSE06": "0.008 0.067 0.000"}, "isotropic_coupling_MHz": {"r²SCAN": -60.5, "LAK": -62.3, "HSE06": -66.7}, "principal_values_MHz": {"r²SCAN": [-47.9, -48.1, -85.4], "LAK": [-50.2, -50.4, -86.3], "HSE06": [-53.2, -53.4, -93.5]}}, {"nucleus": "¹¹⁵In of atom 5", "neighbours": "O at 2.07, 2.07, 2.08 and 2.15 Å; nearest metal In at 3.11 Å", "from_the_defect_Å": 2.02, "in_the_perfect_film": "O at 2.05, 2.06, 2.08 and 2.10 Å; nearest metal In at 3.11 Å", "moved_from_there_Å": 0.13, "spin_in_s,_p_and_d": {"r²SCAN": "0.010 0.007 0.005", "LAK": "0.008 0.006 0.005", "HSE06": "0.011 0.008 0.005"}, "isotropic_coupling_MHz": {"r²SCAN": 315, "LAK": 238, "HSE06": 315}, "principal_values_MHz": {"r²SCAN": [302, 303, 340], "LAK": [223, 226, 266], "HSE06": [299, 302, 343]}}, {"nucleus": "¹¹⁵In of atom 26", "neighbours": "O at 2.09, 2.14, 2.19, 2.22, 2.23 and 2.25 Å; nearest metal Zn at 3.00 Å", "from_the_defect_Å": 5.55, "in_the_perfect_film": "O at 2.10, 2.13, 2.20, 2.23, 2.23 and 2.25 Å; nearest metal Zn at 3.01 Å", "moved_from_there_Å": 0.02, "spin_in_s,_p_and_d": {"r²SCAN": "0.002 0.001 0.000", "LAK": "0.002 0.001 0.000", "HSE06": "0.002 0.001 0.000"}, "isotropic_coupling_MHz": {"r²SCAN": 62.1, "LAK": 50.7, "HSE06": 51.3}, "principal_values_MHz": {"r²SCAN": [60.9, 61.0, 64.4], "LAK": [49.4, 49.5, 53.2], "HSE06": [50.1, 50.2, 53.7]}}], "ESR_pattern's_standard_deviation_mT": {"whole": {"r²SCAN": 139.2, "LAK": 136.1, "HSE06": 158.8}, "without_the_nucleus_that_adds_most": {"r²SCAN": 34.5, "LAK": 26.0, "HSE06": 33.7}}, "run_times": ["r²SCAN single point with spin, and hyperfine couplings, in VASP (161 atoms): 1,595 s on 16 vCPUs (Intel Xeon).", "LAK single point with spin, and hyperfine couplings, in VASP (161 atoms): 2,096 s on 16 vCPUs (AMD EPYC).", "HSE06 single point with spin, and hyperfine couplings, in VASP (161 atoms): 4,200 s on 32 vCPUs (Intel Xeon)."]}